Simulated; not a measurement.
{"formula": "GaTeF", "space_group": "Pnnm", "property": "spin–orbit splittings at the band edges", "method": {"name": "r²SCAN with spin–orbit coupling", "program": "dft", "known_error": "In our tests on 11 semiconductors with no atom heavier than tellurium, r²SCAN's split-off energies were typically 5% under the measured ones (in Carrier and Wei, arXiv:cond-mat/0403409), while its gaps are usually too narrow, and its spin splittings have had only one test against measurement (Sakano et al., arXiv:1205.3005)."}, "notes": ["The bands, and so the gap, were made self-consistent with spin–orbit coupling, with no atom moved.", "The crystal has an inversion, which with time reversal keeps every level twofold, so no band's spins are split.", "Coordinates of k are in the reciprocal axes of the conventional cell.", "The remaining notes are on the crystal's structure and ground state.", "The gap in r²SCAN+rVV10 is typically 20 to 30% too narrow, by our tests.", "With spin–orbit coupling a gap in r²SCAN+rVV10 is usually too narrow, so it needn't be nearer the real one than the gap without."], "values": {"r²SCAN_gap_without_the_coupling_eV": 2.45, "r²SCAN_gap_with_the_coupling_eV": 2.21, "valence_top_at": "Γ", "conduction_bottom_at": "near k = (0.21, 0, 0)", "valence_spin_splitting_meV": 0, "valence_spin_splitting_coefficient_α_eV_Å": 0, "conduction_spin_splitting_meV": 0, "conduction_spin_splitting_coefficient_α_eV_Å": 0}, "structure": {"cell": {"a": 5.364, "b": 12.449, "c": 4.113}, "sites": [["Ga", "4g", -0.0107, 0.1763, 0], ["Te", "4g", 0.2008, 0.3667, 0], ["F", "4g", 0.2329, 0.0777, 0]], "relaxed_in": "r²SCAN+rVV10", "starting_structure": "a calculated one from the Open Quantum Materials Database"}, "ground_state": {"method": "r²SCAN+rVV10", "program": "dft", "energy_above_hull_meV_per_atom": 98, "magnetic_order": "none"}, "notes_on_the_results": {"notes": ["Without the coupling, the valence edge at Γ has three levels within 77 meV. With it, the second pair of levels there lies 241 meV lower than the first, and the third 319 meV lower. The closest fit to one threefold level has a split-off energy of 193 meV. That doesn't count as a value, since the fit misses one of the levels by 101 meV.", "Without the coupling, the conduction edge isn't a threefold level that lies clear of the other bands, so it gets no split-off energy."]}, "run_times": {"this_property": ["r²SCAN single point, 2 runs (12 atoms): 10 s (40 k-points) and 12 s (140 k-points) on 4 vCPUs (AMD EPYC).", "r²SCAN single point with band energies (12 atoms, 40 k-points, bands at 79 k-points): 10 s on 16 vCPUs (AMD EPYC).", "r²SCAN single point with band energies, 2 runs (12 atoms, 40 k-points): 11 s (bands at 14 k-points) and 15 s (bands at 33 k-points) on 4 vCPUs (AMD EPYC).", "r²SCAN+SOC single point with band energies (12 atoms, 40 k-points, with a search for the band edges over many further k-points): 17 s on 16 vCPUs (AMD EPYC).", "Together these used 10 vCPU-minutes."]}}